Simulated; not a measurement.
{"formula": "HfSnS3", "space_group": "Pnma", "property": "band gap under pressure", "method": {"name": "r²SCAN+rVV10, from cells of slightly less and more volume with the shape and atoms relaxed, at 0 K", "program": "dft", "known_error": "In our tests of r²SCAN on nine mostly stiff crystals without moments, the gap's dE/d ln V was on average 1.0 eV from the measured one and its dE/dP 7 meV per GPa, though a soft crystal's error per GPa can be many times that."}, "notes": ["Its molecules, chains or layers are only weakly bound to one another, so the modulus, and any slope per GPa, is rough.", "The slopes leave out spin–orbit coupling, which can change them.", "The remaining notes are on the crystal's structure and ground state.", "The gap in r²SCAN+rVV10 is typically 20 to 30% too narrow, by our tests."], "structure": {"cell": {"a": 9.232, "b": 3.694, "c": 13.888}, "sites": [["Hf", "4c", 0.1604, 0.25, 0.0498], ["Sn", "4c", 0.0439, 0.25, 0.6712], ["S", "4c", 0.0142, 0.25, 0.8933], ["S", "4c", 0.1723, 0.25, 0.4942], ["S", "4c", 0.2691, 0.25, 0.2158]], "relaxed_in": "r²SCAN+rVV10", "starting_structure": "a measured one from the Crystallography Open Database"}, "values": {"gap_slope_with_pressure_meV_per_GPa": -127, "gap_slope_with_log_volume_eV": 3.83, "least_direct_gap_slope_with_log_volume_eV": 3.73, "hydrostatic_bulk_modulus_GPa": 30.1}, "ground_state": {"method": "r²SCAN+rVV10", "program": "dft", "energy_above_hull_meV_per_atom": 0, "band_gap_eV": 1.26, "band_gap_with_spin_orbit_eV": 1.26, "magnetic_order": "none"}, "notes_on_the_results": {"notes": ["With 2% less and more volume (steps of 0.02 in ln V), and the shape and atoms relaxed, the pressure changes by +0.66 and −0.54 GPa, which is a bulk modulus of 30.1 GPa. Each 1% of volume changes a by 0.44%, b by 0.11% and c by 0.45%.", "The r²SCAN+rVV10 gap changes by −81 meV when squeezed and by +72 meV when stretched, so dE/d ln V is 3.83 eV and dE/dP is −127.0 meV per GPa.", "The least direct gap changes by −78 meV when squeezed and by +71 meV when stretched, so its dE/d ln V is 3.73 eV and its dE/dP is −124.0 meV per GPa."]}, "run_times": {"this_property": ["r²SCAN+rVV10 relaxation in a fixed cell, 6 runs (20 atoms, 84 k-points): from 17 s (1 step) to 35 s (6 steps) on 16 vCPUs (AMD EPYC), summing to 2.6 min.", "r²SCAN+rVV10 single point with band energies, 3 runs (20 atoms, 20 k-points): from 9 s (bands at 28 k-points) to 12 s (bands at 49 k-points) on 16 vCPUs (AMD EPYC), summing to 30 s.", "Together these used 50 vCPU-minutes."]}}